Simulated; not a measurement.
{"material": "amorphous SiO₂/largely crystalline HfO₂ with an oxide layer of 50% W and 50% Zr, at 10.9×10¹⁴ cations/cm²", "family": "thinner and thicker dipole layers between amorphous silica and largely crystalline hafnia", "design": {"dopant": "Zr", "codopant": "W", "share": 50, "cations": 12}, "added_cations_1e14_per_cm2": {"W": 5.44, "Zr": 5.44}, "method": "Learned potentials made this structure. NEP89 quenched the two films, and PET-MAD relaxed them, and then, with every mass set to 25 u, melted the middle of the stack at 5000 K, held it at 3200 K for 4.5 ps, cooled it to 1400 K in 9 ps and then to 100 K, and relaxed it. r²SCAN at 500 eV (PAW, Γ point, dipole correction) then relaxed it for up to 12 steps, towards 0.12 eV/Å. Atoms tagged 0 stayed where the potentials put them, and those tagged 2 moved as one body. The undoped stacks' and crystalline oxides' values were calculated beforehand in the DFT code, with the same PAW files. A threshold shift is the vacuum step of a blank, which is the same stack with a layer of HfO₂, less this stack's. The blank's layer has as many cations as this one. What HSE06 adds to the blank is taken from a blank with eight. No cell was tested for whether bonds still join the silica to the hafnia.", "check_against_measurements": "At this dose the method failed its check. With La, Al and Y, mean shifts from the blank were 0.37 V off, where predicting no shift gives 0.29, though the three came out in the measured order. From the stack with no layer, which wasn't the check's zero, they were 0.20 V off. The measured values were interpolated or scaled from other doses, and the other elements and quantities are unchecked at this one. No measured shift was compared for W. No measured shift was compared for Zr.", "limits": "There is no silicon channel, gate metal or fixed charge, and the layer was put at the interface by hand. The potentials have no explicit long-range electrostatics. PET-MAD's energies favour large dipoles more than r²SCAN's do, so it probably exaggerates differences between layers. The slab's free faces can set its gap. The melt's height is fixed by an assumed volume for each oxide, which the added thickness mostly repeats.", "note": "This is one small glass. Its step scatters from glass to glass by 0.6 to 1.2 V, depending on the layer, so only the mean of many is a prediction. A state's shares are as the DFT code divides it among the atoms, and another division would give other shares.", "zero_of_the_shifts": "The blank only adds HfO₂ to HfO₂, which should shift nothing, yet its vacuum step lies 0.41 ± 0.05 V from that of the stack with no layer, for an unknown cause. So the zero of these shifts is unsure by about that much, and those from the blank were mostly more negative than the measured ones. This layer's mean shift is negative from the blank and positive from the stack with no layer, so the calculation doesn't show which way it moves a threshold.", "threshold_shift_of_all_cells_V": {"mean": -0.16, "standard_error": 0.068, "cells": 128, "mean_from_the_stack_with_no_layer": 0.25}, "r2SCAN": {"vacuum_step_hafnia_less_silica_eV": -0.784, "slab_gap_eV": 2.734, "highest_filled_state_shares": {"Si": 0.0, "O": 0.95, "Hf": 0.04, "W": 0.0, "Zr": 0.0}, "lowest_empty_state_shares": {"Si": 0.0, "O": 0.37, "Hf": 0.01, "W": 0.57, "Zr": 0.05}, "threshold_shift_V": -0.83, "largest_force_left_eV_per_angstrom": 0.114, "dopants": {"W": {"effective_coordination_number": 4.13, "oxygen_bond_angstrom": 1.814, "share_of_its_oxygens_on_Si": 0.0, "share_of_its_oxygens_on_Hf": 0.33}, "Zr": {"effective_coordination_number": 5.87, "oxygen_bond_angstrom": 2.12, "share_of_its_oxygens_on_Si": 0.06, "share_of_its_oxygens_on_Hf": 0.67}}, "Si_O_Si_bridges": 47, "oxygens_on_one_Si": 2, "O_O_bonds": 0}, "structure_from_the_learned_potentials": {"cell_angstrom": [10.5, 10.5, 32.0], "elements": "Si O Si O O Si Si O Si O O O O Si O Si O O O O Si O Si O O Si Si Si O O O O Si O O Si O O O Si O O O Si O Si O O O O O O O Si Si O O O O O O O Si Si Si O Si O O Si O O Hf Hf Hf Hf Hf O O O Hf Hf O Hf Hf O O O O O O Hf O O O O O O Hf Hf O Hf O O O O O O Hf O O O Hf O Hf O Hf Hf O O O O O Hf O Hf O O O O O Hf Hf O Hf Hf O O O O O O O O O O O O O O O W Zr O O W Zr O W O Zr O O O O O O O O O O O O O W Zr W O Zr O O W O O Zr O", "tags": "111100101001000000000101111000010101001010100010101100110001111111110011222122222111221121121212111112121112121222121121221212121221122121112122111111111111111111111111111111111111111111", "positions_angstrom": [[7.115, 4.774, 9.248], [5.747, 9.382, 14.39], [1.207, 1.838, 11.331], [10.373, 1.185, 12.005], [0.617, 8.298, 5.896], [5.634, 7.336, 8.577], [5.643, 4.895, 11.773], [6.863, 6.361, 9.027], [9.39, 10.493, 11.467], [8.092, 10.269, 7.973], [0.619, 5.64, 6.032], [4.836, 7.957, 9.837], [3.835, 1.949, 5.406], [0.667, 4.243, 6.862], [4.625, 6.351, 7.751], [8.202, 0.136, 6.378], [4.425, 3.103, 7.648], [7.179, 9.641, 5.566], [0.771, 4.534, 8.461], [8.822, 2.155, 8.607], [4.677, 1.736, 8.486], [5.841, 4.321, 10.23], [8.435, 2.931, 7.24], [2.454, 9.242, 9.608], [7.1, 5.493, 12.212], [2.941, 6.219, 11.548], [4.066, 1.106, 11.374], [1.352, 7.004, 6.492], [7.817, 1.752, 6.255], [5.42, 7.312, 5.405], [9.778, 3.491, 6.54], [10.375, 9.548, 10.541], [3.579, 0.453, 6.049], [7.732, 2.943, 12.332], [2.006, 3.444, 6.43], [3.623, 8.743, 10.577], [9.753, 10.49, 5.898], [1.272, 7.04, 8.126], [2.858, 7.813, 11.654], [5.799, 8.831, 5.971], [4.237, 10.014, 11.302], [2.869, 7.014, 5.944], [2.649, 1.543, 12.074], [7.788, 0.97, 9.021], [6.238, 1.427, 8.81], [0.658, 9.84, 6.394], [8.398, 4.462, 10.211], [2.009, 0.063, 5.84], [0.252, 5.958, 10.51], [0.725, 9.852, 8.003], [8.159, 0.514, 10.521], [8.662, 9.809, 12.753], [3.978, 0.544, 7.627], [3.627, 3.347, 6.252], [0.548, 4.896, 11.728], [1.297, 1.13, 9.862], [5.976, 8.555, 7.564], [4.214, 4.76, 5.653], [7.401, 4.099, 7.763], [1.84, 5.507, 12.513], [1.726, 0.084, 18.873], [3.995, 1.838, 9.935], [8.271, 4.412, 11.841], [1.259, 5.861, 9.24], [6.303, 2.472, 12.964], [4.461, 5.922, 11.937], [1.068, 10.053, 9.533], [9.667, 4.776, 12.56], [4.566, 9.791, 5.488], [4.319, 6.324, 6.148], [0.971, 3.426, 11.206], [2.706, 5.743, 9.991], [6.92, 4.367, 25.063], [9.508, 2.614, 26.162], [4.257, 9.616, 26.155], [0.232, 5.789, 18.964], [9.51, 9.614, 26.159], [8.361, 0.868, 26.587], [5.511, 6.115, 24.579], [2.789, 6.116, 24.774], [1.674, 4.367, 25.066], [2.637, 7.729, 21.212], [1.374, 4.415, 22.871], [0.01, 2.586, 22.437], [9.507, 6.113, 26.161], [5.551, 4.37, 26.538], [6.679, 7.848, 22.924], [9.356, 4.434, 22.473], [0.301, 7.869, 26.528], [1.258, 6.201, 20.863], [1.873, 4.508, 19.234], [1.674, 7.867, 25.058], [6.106, 4.604, 16.137], [8.359, 4.367, 26.59], [7.948, 8.041, 18.829], [0.3, 4.362, 26.536], [4.141, 0.801, 22.338], [9.057, 2.516, 20.923], [10.436, 6.16, 22.475], [2.263, 4.073, 17.349], [2.989, 8.275, 19.24], [6.923, 7.862, 25.06], [5.904, 7.125, 16.987], [2.786, 2.619, 24.778], [1.389, 0.905, 22.923], [1.764, 9.606, 21.191], [1.415, 7.771, 22.92], [0.262, 2.609, 24.58], [2.635, 4.385, 21.23], [8.041, 6.113, 24.768], [6.75, 6.168, 20.964], [5.508, 2.625, 24.579], [6.924, 0.867, 25.06], [2.786, 9.618, 24.767], [7.97, 7.93, 21.169], [5.55, 0.868, 26.527], [5.212, 2.683, 22.502], [0.125, 9.67, 22.469], [8.36, 7.86, 26.587], [6.683, 4.029, 19.056], [8.036, 2.619, 24.773], [3.11, 7.871, 26.585], [1.448, 2.57, 20.987], [4.257, 2.618, 26.164], [9.221, 4.44, 19.004], [1.671, 0.867, 25.06], [9.274, 6.309, 20.645], [3.11, 0.865, 26.586], [0.621, 1.745, 14.628], [0.259, 9.618, 24.574], [5.551, 7.867, 26.531], [5.397, 9.668, 22.522], [5.378, 2.198, 19.201], [3.11, 4.37, 26.595], [4.259, 6.117, 26.164], [5.346, 6.076, 22.409], [5.51, 9.613, 24.572], [3.845, 6.043, 20.96], [9.228, 9.651, 20.922], [6.626, 4.346, 22.82], [0.266, 6.112, 24.581], [8.333, 6.009, 17.046], [0.3, 0.862, 26.534], [8.033, 9.614, 24.778], [6.499, 2.474, 20.988], [3.635, 4.287, 15.501], [5.311, 3.772, 12.909], [9.035, 2.343, 17.057], [4.279, 0.625, 19.603], [5.484, 1.411, 12.088], [8.367, 8.136, 15.496], [1.906, 9.062, 18.03], [5.043, 2.657, 15.884], [2.904, 9.504, 13.883], [1.243, 2.353, 17.149], [4.606, 5.818, 16.084], [7.857, 4.018, 17.538], [4.189, 8.066, 22.401], [7.596, 7.642, 17.143], [4.087, 2.932, 17.713], [2.691, 0.94, 20.832], [3.999, 2.929, 20.668], [3.269, 8.911, 16.701], [6.67, 0.866, 22.967], [9.406, 0.847, 22.791], [4.087, 4.349, 22.766], [0.721, 5.257, 17.109], [6.646, 9.567, 21.003], [9.494, 0.014, 18.092], [0.998, 10.134, 16.4], [7.257, 0.944, 19.186], [8.868, 0.507, 15.56], [6.432, 1.939, 14.472], [4.121, 0.796, 15.547], [4.055, 9.534, 15.109], [7.755, 9.758, 14.51], [0.177, 1.226, 16.178], [7.021, 9.759, 16.871], [7.983, 4.392, 20.869], [4.279, 7.132, 14.962], [3.547, 5.928, 17.47], [8.003, 0.678, 17.541], [9.365, 7.881, 22.692], [0.57, 7.857, 18.29], [7.979, 0.812, 21.303], [6.496, 2.145, 17.199]]}, "structure_after_r2SCAN": {"cell_angstrom": [10.5, 10.5, 32.0], "elements": "Si O Si O O Si Si O Si O O O O Si O Si O O O O Si O Si O O Si Si Si O O O O Si O O Si O O O Si O O O Si O Si O O O O O O O Si Si O O O O O O O Si Si Si O Si O O Si O O Hf Hf Hf Hf Hf O O O Hf Hf O Hf Hf O O O O O O Hf O O O O O O Hf Hf O Hf O O O O O O Hf O O O Hf O Hf O Hf Hf O O O O O Hf O Hf O O O O O Hf Hf O Hf Hf O O O O O O O O O O O O O O O W Zr O O W Zr O W O Zr O O O O O O O O O O O O O W Zr W O Zr O O W O O Zr O", "tags": "111100101001000000000101111000010101001010100010101100110001111111110011222122222111221121121212111112121112121222121121221212121221122121112122111111111111111111111111111111111111111111", "positions_angstrom": [[7.142, 4.782, 9.248], [5.984, 9.669, 14.532], [1.296, 1.88, 11.287], [10.432, 1.29, 11.948], [0.617, 8.298, 5.896], [5.634, 7.336, 8.577], [5.739, 4.832, 11.838], [6.863, 6.361, 9.027], [9.437, 10.59, 11.458], [8.092, 10.269, 7.973], [0.619, 5.64, 6.032], [4.854, 7.938, 9.846], [3.835, 1.949, 5.406], [0.667, 4.243, 6.862], [4.625, 6.351, 7.751], [8.202, 0.136, 6.378], [4.425, 3.103, 7.648], [7.179, 9.641, 5.566], [0.771, 4.534, 8.461], [8.822, 2.155, 8.607], [4.677, 1.736, 8.486], [5.924, 4.279, 10.282], [8.435, 2.931, 7.24], [2.416, 9.137, 9.657], [7.192, 5.472, 12.217], [3.008, 6.207, 11.576], [4.116, 1.134, 11.365], [1.352, 7.004, 6.492], [7.817, 1.752, 6.255], [5.42, 7.312, 5.405], [9.778, 3.491, 6.54], [10.387, 9.597, 10.556], [3.579, 0.453, 6.049], [7.835, 2.911, 12.164], [2.006, 3.444, 6.43], [3.653, 8.732, 10.592], [9.753, 10.49, 5.898], [1.272, 7.04, 8.126], [3.016, 7.8, 11.746], [5.799, 8.831, 5.971], [4.286, 10.055, 11.191], [2.869, 7.014, 5.944], [2.711, 1.581, 12.065], [7.788, 0.97, 9.021], [6.238, 1.427, 8.81], [0.658, 9.84, 6.394], [8.473, 4.527, 10.156], [2.009, 0.063, 5.84], [0.288, 5.975, 10.517], [0.725, 9.852, 8.003], [8.174, 0.533, 10.516], [8.744, 10.024, 12.802], [3.978, 0.544, 7.627], [3.627, 3.347, 6.252], [0.62, 4.9, 11.715], [1.392, 1.11, 9.847], [5.976, 8.555, 7.564], [4.214, 4.76, 5.653], [7.401, 4.099, 7.763], [1.878, 5.525, 12.526], [2.156, 0.537, 18.86], [4.036, 1.899, 9.944], [8.36, 4.412, 11.777], [1.282, 5.863, 9.24], [6.492, 2.394, 12.919], [4.489, 5.769, 11.983], [1.09, 10.04, 9.536], [9.743, 4.725, 12.536], [4.566, 9.791, 5.488], [4.319, 6.324, 6.148], [1.09, 3.469, 11.129], [2.731, 5.786, 10.005], [7.452, 4.831, 25.03], [10.039, 3.078, 26.129], [4.789, 10.08, 26.122], [0.722, 6.228, 18.94], [10.041, 10.078, 26.126], [8.892, 1.331, 26.554], [6.043, 6.579, 24.546], [3.321, 6.58, 24.742], [2.205, 4.831, 25.033], [3.158, 8.189, 21.182], [1.902, 4.884, 22.83], [0.537, 3.049, 22.409], [10.038, 6.577, 26.128], [6.083, 4.834, 26.505], [7.21, 8.313, 22.88], [9.878, 4.899, 22.434], [0.832, 8.333, 26.495], [1.78, 6.663, 20.815], [2.358, 4.94, 19.182], [2.205, 8.331, 25.025], [6.56, 4.979, 16.027], [8.891, 4.831, 26.557], [8.365, 8.454, 18.789], [0.832, 4.826, 26.503], [4.678, 1.267, 22.293], [9.593, 2.981, 20.891], [10.968, 6.622, 22.444], [2.714, 4.535, 17.281], [3.417, 8.721, 19.182], [7.454, 8.326, 25.027], [6.313, 7.55, 16.872], [3.318, 3.083, 24.745], [1.924, 1.371, 22.883], [2.292, 10.064, 21.17], [1.951, 8.22, 22.882], [0.794, 3.073, 24.547], [3.16, 4.849, 21.181], [8.573, 6.577, 24.735], [7.267, 6.619, 20.937], [6.04, 3.089, 24.546], [7.456, 1.331, 25.027], [3.318, 10.082, 24.734], [8.493, 8.391, 21.13], [6.081, 1.332, 26.494], [5.744, 3.15, 22.472], [0.646, 10.13, 22.436], [8.892, 8.324, 26.554], [7.146, 4.477, 18.986], [8.568, 3.082, 24.74], [3.642, 8.334, 26.552], [1.968, 3.032, 20.956], [4.789, 3.082, 26.132], [9.684, 4.904, 18.954], [2.203, 1.33, 25.028], [9.79, 6.758, 20.614], [3.642, 1.329, 26.553], [1.01, 2.167, 14.496], [0.791, 10.082, 24.541], [6.083, 8.331, 26.498], [5.934, 10.14, 22.492], [5.867, 2.641, 19.168], [3.641, 4.834, 26.562], [4.79, 6.581, 26.131], [5.868, 6.545, 22.376], [6.041, 10.076, 24.539], [4.364, 6.51, 20.935], [9.761, 10.112, 20.888], [7.155, 4.806, 22.786], [0.798, 6.576, 24.548], [8.753, 6.441, 16.966], [0.832, 1.326, 26.501], [8.565, 10.078, 24.745], [7.024, 2.942, 20.953], [4.076, 4.65, 15.49], [5.536, 3.722, 13.048], [9.547, 2.754, 17.067], [4.779, 1.065, 19.565], [5.527, 1.41, 12.111], [8.747, 8.661, 15.51], [2.302, 9.514, 18.023], [5.476, 3.071, 15.857], [3.202, 9.87, 13.819], [1.7, 2.809, 17.006], [5.055, 6.223, 16.03], [8.328, 4.452, 17.489], [4.724, 8.546, 22.336], [8.018, 8.062, 17.096], [4.566, 3.316, 17.645], [3.206, 1.401, 20.82], [4.522, 3.392, 20.61], [3.657, 9.296, 16.669], [7.206, 1.332, 22.933], [9.935, 1.308, 22.756], [4.611, 4.806, 22.722], [1.169, 5.701, 17.074], [7.183, 10.041, 20.972], [9.937, 0.336, 18.085], [1.457, 10.598, 16.34], [7.758, 1.434, 19.165], [9.316, 0.936, 15.555], [6.844, 1.843, 14.39], [4.375, 1.309, 15.434], [4.299, 10.04, 15.095], [7.963, 10.303, 14.585], [0.619, 1.675, 16.069], [7.422, 10.253, 16.884], [8.502, 4.85, 20.847], [4.602, 7.36, 14.808], [3.978, 6.349, 17.418], [8.504, 1.104, 17.538], [9.894, 8.34, 22.652], [0.974, 8.308, 18.289], [8.51, 1.28, 21.273], [6.992, 2.585, 17.108]]}, "run_times": ["melt and quench of 2 cells with the learned potential PET-MAD, 64 runs (186 atoms): 4,592 to 6,851 s each on 4 vCPUs (AMD EPYC).", "r²SCAN relaxation, 128 runs (186 atoms): 148 to 1,033 s each on 16 vCPUs (AMD EPYC, Intel Xeon).", "HSE06 single point, 4 runs (186 atoms): 611 to 1,264 s each on 16 vCPUs (AMD EPYC, Intel Xeon)."]}